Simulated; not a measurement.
{"formula": "K3DyBi2Se6", "space_group": "C2/m", "property": "Bader charges", "method": {"name": "r²SCAN+rVV10, with Bader's analysis of the density", "program": "our DFT code", "known_error": "In our tests on ten compounds of lanthanides with 4f in the core, our DFT code's charge on the lanthanide was 0.03 to 0.08 e higher than VASP's, and no other element's differed by more."}, "notes": ["A Bader charge is not an oxidation state: in a salt it's usually smaller, and in an alloy it also counts how the atoms share the space.", "Our own script averages the atoms' charges, and gives any maximum of the density on a bond between two like atoms of a non-metal or metalloid to those atoms.", "The values leave out spin–orbit coupling.", "The remaining notes are on the crystal's structure and ground state.", "Dy is calculated as trivalent, with its 4f electrons held in the core, so their moment and levels are left out. Its PAW file is pslibrary's, regenerated with an added f projector that was set by agreement with VASP.", "Without spin–orbit coupling, the gap in r²SCAN+rVV10 of a compound of Pb, Bi or Po can be far wider than the real one, as it is in PbTe and Bi₂Te₃.", "With spin–orbit coupling a gap in r²SCAN+rVV10 is usually too narrow, so it needn't be nearer the real one than the gap without.", "The ground state's values with spin–orbit coupling are our DFT code's without it, plus the changes that VASP finds in r²SCAN, since our DFT code can't add it with our PAW files that hold 4f electrons in the core."], "caution": "The crystal's structure or ground state is in some doubt; see the notes after the results.", "values": {"mean_charges_e": {"K": 0.8, "Dy": 1.9, "Bi": 1.2, "Se": -1.12}, "mean_basin_volumes_Å3": {"K": 21.4, "Dy": 16.8, "Bi": 23.7, "Se": 37.5}}, "structure": {"cell": {"a": 7.341, "b": 12.713, "c": 7.959, "beta": 107.89}, "sites": [["K", "2a", 0, 0, 0], ["K", "4g", 0, 0.3302, 0], ["Dy", "2d", 0, 0.5, 0.5], ["Bi", "4h", 0, 0.1663, 0.5], ["Se", "4i", 0.2451, 0, 0.7132], ["Se", "8j", 0.2337, 0.337, 0.712]], "relaxed_in": "r²SCAN+rVV10", "starting_structure": "a calculated one from the Alexandria database"}, "ground_state": {"method": "r²SCAN+rVV10", "program": "our DFT code", "energy_above_hull_meV_per_atom": 0, "magnetic_order_without_4f_moments": "none"}, "notes_on_the_results": {"notes": ["The remaining notes are on the crystal's structure and ground state.", "The ground state's band edges weren't searched for again with spin–orbit coupling, so its gap with that may be too wide."]}, "run_times": {"this_property": ["Our DFT code, r²SCAN+rVV10 single point with Bader charges (12 atoms, 5×5×5 k-mesh): 8 s on 16 vCPUs (AMD EPYC)."]}}